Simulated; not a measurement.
{"formula": "CsRb2CdH5", "space_group": "I4/mcm", "property": "point defect", "of": {"defect": "interstitial Cs"}, "method": {"name": "r²SCAN supercell at one k-point, searched from several starting structures in PBEsol, corrected for its size, and set against HSE06's band edges", "program": "VASP 6.6.1, with our DFT code for the band edges and the permittivity, and pydefect 0.10.1 for the correction"}, "notes": ["The remaining notes are on the crystal's structure and ground state.", "The gap in r²SCAN is typically 20 to 30% too narrow, by our tests."], "caution": "Some of these results are doubtful; see the notes after them.", "values": {"host_band_gap_eV": 3.79, "stable_charges": [1, 0], "transition_levels": [{"charges": "+1/0", "above_valence_band_eV": 3.26, "below_conduction_band_eV": 0.53}], "formation_energy_with_fermi_level_at_valence_band_top_eV": {"+1": -0.09, "0": 3.17, "-1": 7.27}, "formation_energy_with_fermi_level_in_mid_gap_eV": 1.8, "growth_for_these_energies": {"chemical_potentials_from_elements_at_0_K_eV": {"Cs": -0.24}, "in_equilibrium_with": ["solid Cs₃CdH₅ from the Materials Project", "solid Rb₃Cd₁₆ (structure by analogy)", "solid RbH from the Materials Project"]}, "unpaired_electrons": {"+1": 0, "0": 1}, "capture_of_a_carrier": {"charge_before": 0, "captures": "hole", "zero_phonon_line_eV": 3.26, "relaxation_energy_eV": 0.39, "mean_phonon_energy_meV": null, "huang_rhys_factor": null, "classical_barrier_to_nonradiative_capture_eV": null, "emission_peak_if_radiative_eV": 2.87, "emission_width_at_300_K_eV": null}}, "structure": {"cell": {"a": 8.079, "c": 12.334}, "sites": [["Cs", "4a", 0, 0, 0.25], ["Rb", "8h", 0.1804, 0.6804, 0], ["Cd", "4b", 0, 0.5, 0.25], ["H", "4c", 0, 0, 0], ["H", "16l", 0.1269, 0.6269, 0.3413]], "relaxed_in": "r²SCAN", "starting_structure": "a calculated one from the Alexandria database"}, "ground_state": {"method": "r²SCAN", "program": "our DFT code", "energy_above_hull_meV_per_atom": 0, "magnetic_order": "none"}, "notes_on_the_results": {"notes": ["Charges from +1 to −1 were calculated, in a supercell of 72 atoms whose images lie 11.4 Å apart. There, at one mean-value k-point, away from Γ, VASP relaxed a range of defect structures with PBEsol, and then, with r²SCAN, the best at each charge that the defect held. A relaxation stops, often at its first step in the second functional, once it is predicted to gain under 4 meV more in the first or 8 meV in the second, and that gain is counted. One that runs out of steps may have up to 50 meV left. The size correction (after Kumagai and Oba) uses a static permittivity of 7.4 to 8.1 by axis.", "Aligned by the mean electrostatic potential, HSE06's valence-band top lies 0.46 eV below r²SCAN's, and its conduction-band bottom 0.16 eV above r²SCAN's, whose gap is 3.16 eV with the supercell's settings. Unless it is said below, a deep level stays put while those edges move, so its depth changes by that edge's shift.", "No negative state was found to be stable in the gap (though the crossing (0/−1) lies only 0.31 eV inside the conduction band).", "At a charge of +1, it has 5 H at 2.67 to 3.11 Å, and one Cs atom has moved 1.1 Å away from it. At a charge of 0, with one unpaired electron and 45% of the atoms' spin on two Rb and one Cs, it has 6 H at 2.70 to 3.15 Å, 1 Rb at 3.24 Å and 1 Cd at 3.24 Å, and one Rb atom has moved 1.7 Å away from it.", "By these energies the crystal can't form from H₂ at 1000 K and 1 bar (−0.71 eV for H), so the growth that needs the least of that gas is taken, whether or not it is the best. From its element at 0 K, whatever else that would form, it costs 0.24 eV less.", "At a charge of 0 the defect can capture a hole from the valence-band top, which frees 3.26 eV. The atoms then move, and give 0.39 eV to phonons, so the emission peaks at 2.87 eV. Of that relaxation, 0.28 eV is the correction for the cell's size, mostly for the ions' polarisation beyond it. The motion and its forces are only those within the cell. By the forces that set off that motion, the phonons' mean energy is 88 meV. That makes the band 0.43 eV wide at half its height in the cold, and 0.45 eV at 300 K. The classical barrier to capture and the Huang–Rhys factor are too sensitive to the small forces that were left on the initial structure to be given. The atoms can also come to rest in another structure, as the check of that charge shows. Any error in HSE06's gap passes into these energies. One pair of parabolas doesn't describe a move with two such ends, so the phonons' energy, the Huang–Rhys factor, the width and the barrier can't be trusted. The hole is taken from its band's edge, though by this method it first traps itself in this crystal, by 0.23 eV, which would lower the zero-phonon line by as much. In our tests in GaN, this method's emission peaks were 0.15 to 0.9 eV too low.", "Its structures include those of a second search, for the crystal's doping limits, which chooses its own starting structures and charges. As a check on the capture, its final charge was relaxed in r²SCAN from the initial charge's structure. It ended in another structure, 0.03 eV below the state that is counted, or 0.01 eV below it with the size correction. The values leave that gain out.", "With the Fermi level less than 0.09 eV above the valence-band top its energy is below zero, so it would form until it had pushed the Fermi level back.", "At a charge of −1, where it isn't stable, the last carriers may be the band's own, which only so small a cell holds near the defect. Only its likeliest places were calculated, so a lower one may have been missed. Only the nearest neighbours are listed, so longer bonds may be left out. HSE06 often makes so wide a gap too narrow, by a few tenths of an eV or, in the widest, by over 2 eV, so levels may lie further from one edge or both than is given, and one just inside the true gap may be missed. The edges' error also passes into the formation energies of charged states, and of those with a shallow or localised carrier."], "on_the_method": {"known_error": "This sort of defect wasn't checked systematically, but donors' levels deeper than 0.1 eV were 0.4 eV from measured ones on average, and anion vacancies' 0.6 eV; formation energies were 0.5 eV off for Schottky and Frenkel pairs, nearly all in halides, and a like calculation of neutral oxygen vacancies was 0.8 eV off."}}, "run_times": {"this_property": ["Our DFT code, r²SCAN single point (18 atoms, 3×3×3 k-mesh): 7 s on 4 vCPUs (Intel Xeon).", "Our DFT code, HSE06 single point with band energies (18 atoms, 16 k-points, bands at 1 k-point): 44 s on 16 vCPUs (Intel Xeon).", "Our DFT code, r²SCAN single point with band energies (18 atoms, 75 k-points, bands at 4 k-points): 11 s on 4 vCPUs (Intel Xeon).", "Our DFT code, r²SCAN DFPT Γ-point phonons, permittivity and Born charges with their ground state (18 atoms, 3×3×3 k-mesh, further k-points of its own for the field's response): 42 s on 16 vCPUs (Intel Xeon).", "pydefect, finite-size charge corrections, 12 runs: 1 to 4 s each on 4 vCPUs (AMD EPYC), summing to 24 s.", "A calculation may also rest on runs that weren't added for it.", "Its runs, timed or not, include those on the perfect crystal, and any on an element, but not those behind its hull of competing phases."]}}